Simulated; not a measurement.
{"formula": "Li3TlTh2Te6", "space_group": "C2/m", "property": "electric field gradients and quadrupole couplings", "method": {"name": "r²SCAN+rVV10", "program": "dft", "known_error": "In our tests on 74 crystals, 83 quadrupole couplings of various elements lay typically 10% from the measured ones, and within 25% four times in five, though small ones can be far off."}, "notes": ["The gradients are for atoms at rest. Vzz is the tensor's principal value of largest size. A coupling is the size of eQVzz/h, for the isotope's tabulated quadrupole moment Q (Stone, IAEA, INDC(NDS)-0833, 2021). A site's number counts its element's sites in the structure's order.", "Spin–orbit coupling is left out, which can move the gradients at and beside Tl, Th and Te. In our tests it moved some heavy elements' by next to nothing, and Bi's in Bi₂Se₃ by over half.", "We haven't compared a gradient at Tl and Th with measurement, so the known error doesn't cover it."], "caution": "The crystal's structure or ground state is in some doubt; see the notes after the results.", "structure": {"cell": {"a": 18.894, "b": 4.487, "c": 9.003, "beta": 100.06}, "sites": [["Li", "2a", 0, 0, 0], ["Li", "4i", 0.342, 0, 0.6648], ["Tl", "2c", 0, 0, 0.5], ["Th", "4i", 0.3411, 0, 0.1695], ["Te", "4i", 0.1676, 0, 0.0839], ["Te", "4i", 0.1794, 0, 0.5989], ["Te", "4i", 0.4987, 0, 0.7758]], "relaxed_in": "r²SCAN+rVV10", "starting_structure": "a calculated one from the Alexandria database"}, "values": {"sites": {"Li1": {"Vzz_1e21_V_per_m2": 0.09, "asymmetry": 0.14, "Vzz_axis": "towards a neighbouring Te", "isotope": "7Li", "quadrupole_coupling_size_MHz": 0.087, "highest_NQR_line_MHz": 0.044}, "Li2": {"Vzz_1e21_V_per_m2": -0.093, "asymmetry": 0.02, "Vzz_axis": "towards a neighbouring Te", "isotope": "7Li", "quadrupole_coupling_size_MHz": 0.09, "highest_NQR_line_MHz": 0.045}, "Tl": {"Vzz_1e21_V_per_m2": 5.37, "asymmetry": 0.31}, "Th": {"Vzz_1e21_V_per_m2": -7.16, "asymmetry": 0.65, "isotope": "229Th", "quadrupole_coupling_size_MHz": 539, "highest_NQR_line_MHz": 151}, "Te1": {"Vzz_1e21_V_per_m2": -1.73, "asymmetry": 0.67}, "Te2": {"Vzz_1e21_V_per_m2": 3.76, "asymmetry": 0.22}, "Te3": {"Vzz_1e21_V_per_m2": -9.44, "asymmetry": 0.21}}}, "ground_state": {"method": "r²SCAN+rVV10", "program": "dft", "energy_above_hull_meV_per_atom": 60, "magnetic_order": "none"}, "notes_on_the_results": {"notes": ["The remaining notes are on the crystal's structure and ground state.", "The crystal's relaxation moved far from the starting structure.", "In r²SCAN+rVV10, a gap as narrow as this crystal's is often half the real one, or less."]}, "run_times": {"this_property": ["r²SCAN+rVV10 single point with electric field gradients (12 atoms, 108 k-points): 19 s on 16 vCPUs (Intel Xeon)."]}}